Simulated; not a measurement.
{"formula": "Sr4CoHfO8", "space_group": "Cmmm", "property": "orbital make-up of the electronic states", "method": {"name": "r²SCAN+U (U = 2.3 eV on Co), with Löwdin's projections of the states", "program": "our DFT code", "known_error": "In our tests on eleven compounds of Cr to Ni, VASP's U, which acts on other orbitals than our DFT code's, gave the d states 1 to 9 points more of the valence edge, in one made the lowest empty state another band's, and moved the d states' centre up by up to 0.4 eV and the anion's p down by up to 0.6 in the five where those were compared, while another choice of orbitals often changes a share by 10 to 60% of itself."}, "notes": ["Our DFT code projects the states on free atoms' orbitals, made orthogonal by Löwdin's method, and our own script averages over energy, so counts and shares are approximate.", "A shell's centre is the mean energy of the middle 80% of its filled states, over all its element's atoms, and its marks are the means around their 10% and 90% points. Its count includes its share of the bonds, so a formally empty shell has one too.", "What a shell has below the lowest energy that is counted, as in the 2s bands of N, O and F, is left out, so its count can be short.", "Energies are from the valence-band top, and states are counted down to −12 eV. A shell may have gaps between its marks, so its centre is a mean and needn't be a level. Weight in a distant band can pull a mark far out, and the centre too.", "The U lowers the filled states of the shell that it acts on and raises the empty ones, so these figures depend on its size.", "The shares of the highest filled and the lowest empty state are means over any states that are degenerate with them. Those within 0.3 eV can differ, since a flatter band nearby can outweigh that state.", "The rest of the states lies in shells that aren't named, such as most elements' outer s, or in no orbital, as between the atoms. Most metals' empty p shells aren't projected on, so their neighbours' counts and shares take in part of that weight.", "The empty d shell of Sr is projected on for the shares, and not for the counts.", "The d shell of Sr is wide enough to take in part of the neighbours' states, so its weight in the filled states can be too high.", "These states are calculated without spin–orbit coupling, which would split Hf 5d.", "The remaining notes are on the crystal's structure and ground state.", "In our tests on oxides, the gap in r²SCAN with a U missed measured ones by 0.5 eV on average, and was about as often too wide as too narrow.", "r²SCAN+U can choose the wrong magnetic order, or give one to a crystal that really has none."], "caution": "The crystal's structure or ground state is in some doubt; see the notes after the results.", "structure": {"cell": {"a": 5.511, "b": 12.656, "c": 5.507}, "sites": [["Sr", "4i", 0, 0.3529, 0], ["Sr", "4j", 0, 0.1439, 0.5], ["Co", "2a", 0, 0, 0], ["Hf", "2c", 0.5, 0, 0.5], ["O", "4i", 0, 0.1541, 0], ["O", "4j", 0, 0.3354, 0.5], ["O", "8o", 0.2398, 0, 0.2382]], "relaxed_in": "r²SCAN+U (U = 2.3 eV on Co)", "starting_structure": "a guess, made by putting other elements into another crystal's structure, and relaxing or resizing it with learned potentials"}, "values": {"filled_shells": {"Co 3d": {"electrons_per_atom": 6.9, "centre_eV": -3.5, "lower_mark_eV": -5.3, "upper_mark_eV": -0.6}, "Hf 5d": {"electrons_per_atom": 1.9, "centre_eV": -2.93, "lower_mark_eV": -4.8, "upper_mark_eV": -1.7}, "O 2p": {"electrons_per_atom": 5.1, "centre_eV": -1.72, "lower_mark_eV": -4.2, "upper_mark_eV": -0.3}}, "shares_within_0.3_eV_of_the_valence_band_top_percent": {"O 2p": 88, "Co 3d": 7, "Sr 4d": 3, "the rest": 2}, "shares_within_0.3_eV_of_the_conduction_band_bottom_percent": {"Co 3d": 66, "O 2p": 27, "Sr 4d": 3, "Hf 5d": 1, "the rest": 3}, "shares_of_the_highest_filled_state_percent": {"O 2p": 95, "Co 3d": 3, "Sr 4d": 1, "the rest": 2}, "shares_of_the_lowest_empty_state_percent": {"Co 3d": 79, "O 2p": 16, "Sr 4d": 2, "Hf 5d": 2, "the rest": 2}}, "ground_state": {"method": "r²SCAN+U", "program": "our DFT code", "energy_above_hull_meV_per_atom": 5, "magnetic_order": "antiferromagnetic"}, "notes_on_the_results": {"notes": ["The remaining notes are on the crystal's structure and ground state.", "The electrons with a U may settle in several states, and this is the lowest that a search found in this cell."]}, "run_times": {"this_property": ["Our DFT code, r²SCAN+U single point with density of states, 2 runs (28 atoms, 60 k-points, 540-point k-mesh for the density of states, spin-polarised): 3.2 to 7.1 min each on 16 vCPUs (AMD EPYC).", "Of these, the runs added for the analysis of the shells (methods run: r²SCAN+U) used 51 vCPU-minutes.", "Of these, the runs added for the analysis of the band edges (methods run: r²SCAN+U) used 1.9 vCPU-hours.", "A calculation may also rest on runs that weren't added for it."]}}